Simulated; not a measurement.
{"formula": "CsRb2KI4", "space_group": "P2/m", "property": "relaxed structure and formation energy", "method": {"name": "r²SCAN+rVV10", "program": "our DFT code"}, "notes": ["A learned potential took the relaxation's first steps, and DFT finished it. No distortion of lower symmetry was looked for, except any that an order of spins or orbitals brings, so the crystal may be unstable against one.", "The values with spin–orbit coupling rest on a further run, with no atom moved. All the others leave it out. In our tests on six compounds, our DFT code and VASP differed by 0.01 eV per atom on average in the coupling's effect on the formation energy.", "The hull is built from a list of measured and predicted phases of these elements, in the same method. Most of those were relaxed by a learned potential and then loosely by DFT, which in a few left the potential's cell as it was.", "A label such as Rb1 counts that element's sites, in the structure's order.", "The formation energy is relative to bcc Cs, bcc Rb, bcc K and solid I₂.", "Our list of phases has no other structure of this formula, so none was compared.", "The gap of a halide in r²SCAN+rVV10 is typically 25 to 35% too narrow, by our tests.", "With spin–orbit coupling a gap in r²SCAN+rVV10 is usually too narrow, so it needn't be nearer the real one than the gap without."], "structure": {"cell": {"a": 8.972, "b": 5.179, "c": 9.011, "beta": 109.37}, "sites": [["Cs", "1a", 0, 0, 0], ["Rb", "1e", 0.5, 0.5, 0], ["Rb", "1g", 0.5, 0, 0.5], ["K", "1f", 0, 0.5, 0.5], ["I", "2m", 0.2472, 0, 0.7375], ["I", "2n", 0.256, 0.5, 0.2644]], "relaxed_in": "r²SCAN+rVV10", "before_relaxation": {"source": "a calculated one from the Alexandria database", "space_group": "P2/m", "cell": {"a": 9.182, "b": 5.303, "c": 9.194, "beta": 109.42}, "sites": [["Cs", "1a", 0, 0, 0], ["Rb", "1e", 0.5, 0.5, 0], ["Rb", "1g", 0.5, 0, 0.5], ["K", "1f", 0, 0.5, 0.5], ["I", "2m", 0.2467, 0, 0.7384], ["I", "2n", 0.2558, 0.5, 0.2628]]}}, "values": {"formation_energy_eV_per_atom": -1.708, "energy_above_hull_meV_per_atom": 21, "cohesive_energy_eV_per_atom": 2.86, "band_gap_eV": 4.39, "gap_is_direct": true, "least_direct_gap_eV": 4.39, "density_g_per_cm3": 3.58, "volume_Å3_per_atom": 49.38, "magnetic_order": "none", "formation_energy_with_spin_orbit_eV_per_atom": -1.695, "band_gap_with_spin_orbit_eV": 4.08, "least_direct_gap_with_spin_orbit_eV": 4.08, "dimensions_of_bonding": 3, "is_polar": false, "nearest_neighbours_Å": {"Rb–I": 3.59, "K–I": 3.61, "Cs–I": 3.74}, "neighbours": {"Cs": "6 I (2 at 3.74 and 4 at 3.75 Å) [CsI₆ octahedron]", "Rb1": "6 I at 3.73 Å [RbI₆ octahedron]", "Rb2": "6 I (4 at 3.59 and 2 at 3.60 Å) [RbI₆ octahedron]", "K": "6 I at 3.61 Å [KI₆ octahedron]", "I1": "3 Rb (1 at 3.60 and 2 at 3.73 Å), 2 K at 3.61 Å and 1 Cs at 3.74 Å", "I2": "3 Rb (2 at 3.59 and 1 at 3.73 Å), 1 K at 3.61 Å and 2 Cs at 3.75 Å"}, "lowest_mixture_of_other_formulas": [{"formula": "RbI", "space_group": "Fm-3m", "share_of_atoms": 0.5, "formation_energy_eV_per_atom": -1.71, "structure_is_from": "the Materials Project"}, {"formula": "CsI", "space_group": "Pm-3m", "share_of_atoms": 0.25, "formation_energy_eV_per_atom": -1.802, "structure_is_from": "the Materials Project"}, {"formula": "KI", "space_group": "Fm-3m", "share_of_atoms": 0.25, "formation_energy_eV_per_atom": -1.693, "structure_is_from": "the Materials Project"}], "energy_above_that_mixture_meV_per_atom": 21}, "notes_on_the_results": {"notes": ["No moments survive from a start with parallel spins.", "The band gap is direct, at Γ."], "on_the_method": {"known_error": "On compounds with a large volume per atom in our tests, it missed measured formation enthalpies by 0.06 eV per atom and volumes by 1.7% on average. Its competing phases and elements may have used any of our builds. Put on one zero, their energies agreed within 0.13 meV per atom in nine of ten, but about one magnetic run in fifty ended in another state."}}, "run_times": {"relaxation_and_ground_state": ["The learned potential PET-MAD, first guess at the structure, which DFT may not use (8 atoms): 16 s on 4 vCPUs (AMD EPYC).", "Our DFT code, r²SCAN+rVV10 single point, 2 runs (8 atoms): 4 s (16 k-points) and 8 s (32 k-points, spin-polarised) on 4 vCPUs (AMD EPYC).", "Our DFT code, r²SCAN+rVV10 relaxation, 2 runs (8 atoms): 9 s (32 k-points, 5 steps) and 9 s (96 k-points, 2 steps) on 16 vCPUs (Intel Xeon).", "Our DFT code, r²SCAN+rVV10 single point with band energies (8 atoms, 32 k-points, bands at 46 k-points): 11 s on 16 vCPUs (Intel Xeon).", "Our DFT code, r²SCAN+rVV10 single point with band energies (8 atoms, 32 k-points, bands at 5 k-points): 6 s on 4 vCPUs (AMD EPYC).", "Our DFT code, r²SCAN+rVV10+SOC single point with band energies, 2 runs (8 atoms, 16 k-points): 12 s (with a search for the band edges over many further k-points) and 13 s (bands at 10 k-points) on 16 vCPUs (Intel Xeon).", "Together these used 17 vCPU-minutes."]}}